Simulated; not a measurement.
{"formula": "Mn3TiP6Te2O24", "space_group": "R3", "property": "effective masses", "method": {"name": "r²SCAN+U without spin–orbit coupling or phonons, as the bare bands' conductivity masses, averaged over each edge's carriers at 300 K", "program": "The DFT code and BoltzTraP2 26.3.1"}, "notes": ["A carrier's mass is the harmonic mean over directions.", "The distance to the next band is the least at one k-point, among the states within 0.1 eV of the edge.", "A density-of-states mass is that of one band with both spins which would hold as many carriers.", "Spin–orbit coupling on its heavy atoms can change the masses markedly.", "The moments are held in their order, which a real crystal may have lost at 300 K. Another order, even of nearly the same energy, can halve or double a heavy mass.", "These masses can depend strongly on the U, and with the same U two codes differed by a quarter in one of our tests. Real carriers in such a crystal may hop as small polarons, which are left out.", "Coordinates of k are in the reciprocal axes of the conventional cell.", "The remaining notes are on the crystal's structure and ground state.", "In our tests on oxides of divalent Mn or Ni, the gap in r²SCAN with a U was mostly too narrow, by up to 1.8 eV.", "With spin–orbit coupling a gap in r²SCAN+U is usually too narrow, so it needn't be nearer the real one than the gap without.", "r²SCAN+U can choose the wrong magnetic order, or give one to a crystal that really has none."], "caution": "Some of these results are doubtful; see the notes after them.", "structure": {"cell": {"a": 8.795, "c": 21.819}, "sites": [["Mn", "3a", 0, 0, 0], ["Mn", "3a", 0, 0, 0.1808], ["Mn", "3a", 0, 0, 0.4913], ["Ti", "3a", 0, 0, 0.6821], ["P", "9b", 0.0264, 0.6681, 0.7417], ["P", "9b", 0.0396, 0.3716, 0.2451], ["Te", "3a", 0, 0, 0.3471], ["Te", "3a", 0, 0, 0.8566], ["O", "9b", 0.0089, 0.8393, 0.4091], ["O", "9b", 0.0266, 0.7935, 0.0169], ["O", "9b", 0.0126, 0.1894, 0.2552], ["O", "9b", 0.0218, 0.1958, 0.6322], ["O", "9b", 0.1194, 0.676, 0.8003], ["O", "9b", 0.1085, 0.4511, 0.1837], ["O", "9b", 0.1633, 0.6697, 0.4047], ["O", "9b", 0.1743, 0.4919, 0.5795]], "relaxed_in": "r²SCAN+U (U = 1.7 eV on Mn and 1.4 eV on Ti)", "starting_structure": "a calculated one from the Materials Project"}, "values": {"electron_mass_mₑ": 12, "electron_masses_by_direction_mₑ": {"in the ab plane": 22, "along c": 6.2}, "electron_density_of_states_mass_mₑ": 13, "effective_density_of_conduction_states_at_300_K_per_cm3": 1.2e+21, "conduction_bottom_at": "zone-boundary point k = (0.5, 0, 0.5)", "distance_to_the_next_conduction_band_of_its_spin_eV": 0.0, "distance_to_the_conduction_bottom_of_the_other_spin_eV": 0.0, "hole_mass_mₑ": 13, "hole_masses_by_direction_mₑ": {"in the ab plane": 25, "along c": 6.9}, "hole_density_of_states_mass_mₑ": 12, "effective_density_of_valence_states_at_300_K_per_cm3": 1.1e+21, "valence_top_at": "zone-boundary point k = (0, 0.5, 1)", "distance_to_the_next_valence_band_of_its_spin_eV": 0.0, "distance_to_the_valence_top_of_the_other_spin_eV": 0.05}, "ground_state": {"method": "r²SCAN+U", "program": "dft", "energy_above_hull_meV_per_atom": 103, "magnetic_order": "ferrimagnetic", "kind_of_order_is_decided_in_this_method": false}, "notes_on_the_results": {"notes": ["The remaining notes are on the crystal's structure and ground state.", "The magnetic order is undecided, since the lowest states are too close to rank with confidence.", "The gap depends on the order: in r²SCAN+U and on the same k-points, another state, with opposed spins and no net moment, has a gap that is 0.09 eV narrower.", "The ground state's band edges weren't searched for again with spin–orbit coupling, so its gap with that may be too wide."], "on_the_method": {"known_error": "We have no test on magnets or on bands as narrow as its electrons' and holes', whose masses depend strongly on the functional and the U, and whose real carriers often hop as small polarons."}}, "run_times": {"this_property": ["r²SCAN+U single point with band energies, 6 runs (36 atoms, 128 k-points, spin-polarised): from 40 s (bands at 1 k-point) to 7.5 min (bands at 320 k-points) on 16 vCPUs (AMD EPYC), summing to 22 min.", "BoltzTraP2, band interpolation and Boltzmann transport (36 atoms, 16 bands, 264 irreducible k-points): 5 s on 4 vCPUs (AMD EPYC).", "Together these used 5.9 vCPU-hours."]}}